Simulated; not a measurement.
{"formula": "Ba6Sc2W3O18", "space_group": "R-3m", "property": "large polarons", "method": {"name": "r²SCAN, by Fröhlich's model and Feynman's solution of it, from the band masses, the Born charges and the vibrations at Γ", "program": "dft", "known_error": "In our tests on six simple semiconductors and halides, the electrons' coupling lay within 20% of the value that follows from measurements in five (listed by Devreese, arXiv:cond-mat/0004497) and was half of it in CuCl (whose measured phonon we took from memory), and holes, edges of d or f bands and compounds of Pb, Bi or Po weren't tested."}, "notes": ["Spin–orbit coupling is left out. Where an edge is made of the levels of W, other than s levels, it can change that carrier's mass severalfold, and the other values change with the mass.", "Masses are in electron masses, at the polar phonons' energy from each band edge, and α is the Fröhlich coupling. The model leaves out short-range forces, which can trap a carrier whatever its α.", "Here k is in the reciprocal vectors of the cell that is given.", "The remaining notes are on the crystal's structure and ground state.", "In a wide-gap oxide of Ti, V, Nb, Ta, Mo or W, the gap in r²SCAN is typically 0 to 15% below the measured edge of absorption, by our tests."], "structure": {"cell": {"a": 5.783, "c": 42.247}, "sites": [["Ba", "6c", 0, 0, 0.0858], ["Ba", "6c", 0, 0, 0.1883], ["Ba", "6c", 0, 0, 0.3627], ["Sc", "6c", 0, 0, 0.2752], ["W", "3a", 0, 0, 0], ["W", "6c", 0, 0, 0.4477], ["O", "18h", 0.1581, 0.8419, 0.9738], ["O", "18h", 0.1593, 0.8407, 0.4169], ["O", "18h", 0.1588, 0.8412, 0.5309]], "relaxed_in": "r²SCAN", "starting_structure": "a guess, made by putting other elements into another crystal's structure, and relaxing or resizing it with learned potentials"}, "values": {"electron_frohlich_coupling": null, "electron_polaron_binding_meV": null, "electron_polaron_mass_m_e": null, "hole_frohlich_coupling": null, "hole_polaron_binding_meV": null, "hole_polaron_mass_m_e": null, "mean_longitudinal_polar_phonon_meV": 65}, "ground_state": {"method": "r²SCAN", "program": "dft", "energy_above_hull_meV_per_atom": 0, "magnetic_order": "none"}, "notes_on_the_results": {"notes": ["ε∞ is 4.53 and ε₀ is 32.6, and 1/ε∞ − 1/ε₀, as a mean over directions, is 0.190. The longitudinal polar modes that screen most lie between 51 and 95 meV.", "Electrons, at the zone-boundary point k = (0.5, 0, 0.5): the conductivity mass is 1.6, and α uses ⟨√m⟩² = 3.5. Summed over the polar modes, α is 5.33, and with a mean phonon of 64 meV the length √(ħ/2mω) is 4.1 Å. The polaron is bound by 369 meV, and its mass is 45. With the band's anisotropy, the coupling is taken to add to the polaron's mass as α = 7.86 would in a round band. By direction and band, the masses run from about 0.66 to 70 or more, so one mass stands for them only roughly. The polaron's mass is unsure, since at so strong a coupling it rises steeply with any error in α, and the carrier may trap itself. None of these numbers for the electrons counts as a value, since in r²SCAN another valley at Γ, or a flat stretch of the band, lies within 0.05 eV of their edge, and the model leaves that out.", "Holes, at Γ: the conductivity mass is 1.3, and α uses ⟨√m⟩² = 7.7. Summed over the polar modes, α is 7.93, and with a mean phonon of 64 meV the length √(ħ/2mω) is 2.8 Å. The polaron is bound by 614 meV, and its mass is 41. By direction and band, the masses run from about 1.9 to 19 or more, so one mass stands for them only roughly. The polaron's binding and mass are unsure, since so strongly coupled a carrier may well trap itself and hop, which a large polaron's model doesn't describe. None of these numbers for the holes counts as a value, since in some directions their band turns back short of the energy at which its mass is fitted, which can make the conductivity mass several times too light."]}, "run_times": {"this_property": ["r²SCAN DFPT Γ-point phonons, permittivity and Born charges with their ground state (29 atoms, 32 k-points, further k-points of its own for the field's response): 79 s on 16 vCPUs (AMD EPYC).", "r²SCAN single point with band energies, 5 runs (29 atoms, 32 k-points): from 9 s (bands at 15 k-points) to 25 s (bands at 98 k-points) on 16 vCPUs (AMD EPYC), summing to 73 s.", "r²SCAN single point with band energies, 2 runs (29 atoms, 32 k-points): 17 s (bands at 2 k-points) and 18 s (bands at 3 k-points) on 4 vCPUs (AMD EPYC).", "Together these used 43 vCPU-minutes."]}}